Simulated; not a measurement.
{"title": "The resistivity that dilute Al adds to Mo3Si", "method": "Plane-wave PAW DFT in our DFT code, at 570 eV with a Fermi–Dirac smearing of 0.1 eV. In a small cell of 64 sites, r²SCAN relaxed each defect from one or more shaken starts with no symmetry, and the lowest end was searched for lower electronic and magnetic states in each functional but LAK, which is run without spin, and only where r²SCAN finds no moment. A moment that gains under 0.01 eV is dropped. That form, and up to two within 0.2 eV of it, were then relaxed with their symmetry held in a large cell of 216 sites at the crystal's own lattice, which chose between them. The resistivity is that of a lone defect in the infinite metal, to all orders in the large cell's self-consistent potential (on 3×3×3 k-points), and is averaged over its equivalent sites and orientations. One at.% is one defect for each 100 of the crystal's atoms. PBEsol, RPBE and LAK take the same structure, scaled to their own volume of the crystal. It's the cold, dilute limit, with no phonons, clusters or Kondo effect, and with no spin–orbit coupling unless that is named.", "our tests": "In our r²SCAN tests on about ten symmetric defects in six good metals, a denser mesh or a smearing of 0.04 eV changed the resistivity by at most 2%, and a cell of half the size by at most 4% (or 5% for one very weak scatterer). On 28 impurities' places, about twice as many fresh starts of the same kinds found nothing lower by more than about 0.01 eV, but other kinds of start often did. The functionals' spread is no bound on the error. Where H, B, C, N, O, F, P, S, Cl or Ar stands for a host atom, it was also searched from farther off that site. That found a lower form or pair at about one site in five, as their records say. Other guests had that search only in a few roomy hosts. About 600 of the searched sites also had a wider search in VASP, which led to a still lower form or pair at about 4% of them, so some of the rest probably have one too.", "lab check": "This method passed its lab check on elemental metals. The main method differed from the measured residual resistivities of 67 solutes and vacancies, in 12 elemental metals, by 30% on average, where our limit for passing is 35%. The 6 vacancies were off by a factor of 1.6 on average (5 too high), and the 12 solutes in cobalt by a factor of 1.6 on average (11 too low). The worst was a magnetic solute, too low by a factor of 4.9 in r²SCAN, but within a quarter in three other functionals. The main method differed from 6 less certain values, among them Ru's only two, by a factor of 2.3 on average. We found no measurement for Rh, Ir or a compound.", "host": {"formula": "Mo3Si", "structure": "A15", "space group": "Pm-3n (223)", "a, b and c in r²SCAN, Å": [4.884, 4.884, 4.884]}, "defects": [{"defect": "Al on the Si site", "the added resistivity in the dilute limit, in µΩ·cm per at.%, as a mean over directions": {"r²SCAN": 0.535, "PBEsol": 0.548, "RPBE": 0.537, "LAK": 0.532}, "the methods' range, as % of their mean": 3, "that resistivity from the small cell, in r²SCAN": {"relaxed": 0.52, "with the host's atoms left on their sites": 0.364}, "the relaxed defect, in r²SCAN": {"nearest atoms' distances from it, Å (and those of their sites in the perfect crystal)": ["12 Mo at 2.75 (2.73)"], "largest move of a host atom, Å": 0.02, "swelling of the crystal at a fixed number of sites, Å³, from the stress": 2.3, "Bader charge, e": 1.38, "host atoms' median Bader charges, e": {"Si": -0.61, "Mo": 0.2}}, "search": {"starts": 1}}, {"defect": "Al on the Mo site", "the added resistivity in the dilute limit, in µΩ·cm per at.%, as a mean over directions": {"r²SCAN": 15.4, "PBEsol": 15.9, "RPBE": 15.7, "LAK": 15.4}, "the methods' range, as % of their mean": 3, "that resistivity from the small cell, in r²SCAN": {"relaxed": 15.3, "with the host's atoms left on their sites": 15.7}, "the relaxed defect, in r²SCAN": {"nearest atoms' distances from it, Å (and those of their sites in the perfect crystal)": ["2 Mo at 2.45 (2.44)", "4 Si at 2.71 (2.73)", "8 Mo at 2.98 (2.99)"], "largest move of a host atom, Å": 0.02, "swelling of the crystal at a fixed number of sites, Å³, from the stress": -0.1, "Bader charge, e": 2.02, "host atoms' median Bader charges, e": {"Si": -0.62, "Mo": 0.21}}, "search": {"starts": 1}}], "where it sits": {"about": "Each place's energy over the lowest one's, in eV, with any host atom that it replaces returned to the crystal. Vibrations are left out, and this doesn't say how much dissolves. The energies depend on the host's chemical potentials, and are given at the two outer bounds, where one of its own point defects costs nothing. A compound that forms a second phase first can stop an eV or more short of either. A functional is left out if those defects lack it, or if in it they would form by themselves. A place that is lowest at both bounds is lowest at any composition, and otherwise these don't settle it.", "at the bound that is rich in Mo": {"on the Si site": {"r²SCAN": 0.0, "PBEsol": 0.0, "RPBE": 0.0}, "on the Mo site": {"r²SCAN": 3.17, "PBEsol": 3.08, "RPBE": 2.88}}, "at the bound that is rich in Si": {"on the Si site": {"r²SCAN": 0.73, "PBEsol": 0.64, "RPBE": 0.59}, "on the Mo site": {"r²SCAN": 0.0, "PBEsol": 0.0, "RPBE": 0.0}}, "halfway between those": {"on the Si site": {"r²SCAN": 0.0, "PBEsol": 0.0, "RPBE": 0.0}, "on the Mo site": {"r²SCAN": 1.22, "PBEsol": 1.22, "RPBE": 1.14}}}, "series": ["The resistivity of Al in place of an atom in conductors for wiring", "The resistivity of foreign atoms on the Si site of Mo3Si", "The resistivity of foreign atoms on the Mo site of Mo3Si"], "structures, in r²SCAN": {"crystal": {"primitive vectors, Å": [[4.8844, 0.0, 0.0], [0.0, 4.8844, 0.0], [0.0, 0.0, 4.8844]], "atoms, Å": ["Si 0 0 0", "Si 2.4422 2.4422 2.4422", "Mo 2.4422 0 3.6633", "Mo 2.4422 0 1.2211", "Mo 0 1.2211 2.4422", "Mo 0 3.6633 2.4422", "Mo 1.2211 2.4422 0", "Mo 3.6633 2.4422 0"], "supercell, in primitive vectors": [[3, 0, 0], [0, 3, 0], [0, 0, 3]]}, "Al on the Si site": {"place in the crystal, Å": [0.0, 0.0, 0.0], "nearest atoms, from there": ["Al 0 0 0", "Mo 2.463 0 1.224", "Mo 0 1.224 2.463", "Mo 1.224 2.463 0", "Mo 2.463 0 -1.224", "Mo 0 1.224 -2.463", "Mo 0 -1.224 2.463", "Mo 1.224 -2.463 0", "Mo 0 -1.224 -2.463", "Mo -2.463 0 1.224", "Mo -1.224 2.463 0", "Mo -2.463 0 -1.224", "Mo -1.224 -2.463 0", "Si 2.442 2.442 2.442", "Si 2.442 2.442 -2.442", "Si 2.442 -2.442 2.442", "Si 2.442 -2.442 -2.442", "Si -2.442 2.442 2.442", "Si -2.442 2.442 -2.442", "Si -2.442 -2.442 2.442", "Si -2.442 -2.442 -2.442"]}, "Al on the Mo site": {"place in the crystal, Å": [2.442, 0.0, 3.663], "nearest atoms, from there": ["Al 0 0 0", "Mo 0 0 -2.445", "Mo 0 0 2.445", "Si 0 2.418 -1.221", "Si -2.418 0 1.221", "Si 0 -2.418 -1.221", "Si 2.418 0 1.221", "Mo -2.428 1.226 -1.219", "Mo -1.226 2.428 1.219", "Mo 1.226 2.428 1.219", "Mo -2.428 -1.226 -1.219", "Mo -1.226 -2.428 1.219", "Mo 1.226 -2.428 1.219", "Mo 2.428 1.226 -1.219", "Mo 2.428 -1.226 -1.219", "Si -2.438 0 -3.657", "Si 0 2.438 3.657", "Si 0 -2.438 3.657", "Si 2.438 0 -3.657", "Mo -1.226 2.446 -3.661", "Mo 1.226 2.446 -3.661", "Mo -2.446 1.226 3.661", "Mo -1.226 -2.446 -3.661", "Mo 1.226 -2.446 -3.661", "Mo -2.446 -1.226 3.661", "Mo 2.446 1.226 3.661", "Mo 2.446 -1.226 3.661"]}}, "run_times": ["r²SCAN relaxation of the perfect crystal in our DFT code (8 atoms): 7 s on 8 vCPUs (AMD EPYC).", "r²SCAN relaxations from several starts, without symmetry, in our DFT code, 2 runs (64 atoms): 701 to 1,072 s each on 16 vCPUs (Intel Xeon).", "r²SCAN search for lower electronic states in our DFT code, 2 runs (64 atoms): 241 to 603 s each on 16 vCPUs (AMD EPYC, Intel Xeon 6975P-C).", "PBEsol stresses of the perfect crystal, for its volume, in our DFT code (8 atoms): 12 s on 8 vCPUs (AMD EPYC).", "PBEsol search for lower electronic states in our DFT code, 2 runs (64 atoms): 167 to 255 s each on 16 vCPUs (Intel Xeon, Intel Xeon 6975P-C).", "RPBE stresses of the perfect crystal, for its volume, in our DFT code (8 atoms): 12 s on 8 vCPUs (AMD EPYC).", "RPBE search for lower electronic states in our DFT code, 2 runs (64 atoms): 113 to 141 s each on 16 vCPUs (AMD EPYC).", "r²SCAN relaxation in our DFT code, 2 runs (216 atoms): 264 to 717 s each on 16 vCPUs (Intel Xeon).", "r²SCAN residual resistivity in our DFT code, 6 runs (64 to 216 atoms): 65 to 1,319 s each on 16 vCPUs (AMD EPYC, AMD EPYC 9755, Intel Xeon).", "PBEsol residual resistivity in our DFT code, 2 runs (216 atoms): 381 to 625 s each on 16 vCPUs (Intel Xeon 6975P-C).", "RPBE residual resistivity in our DFT code, 2 runs (216 atoms): 216 to 571 s each on 16 vCPUs (AMD EPYC).", "LAK stresses of the perfect crystal, for its volume, in our DFT code (8 atoms): 23 s on 8 vCPUs (AMD EPYC).", "LAK residual resistivity in our DFT code, 2 runs (216 atoms): 350 to 784 s each on 16 vCPUs (Intel Xeon).", "r²SCAN single point on the perfect supercell in our DFT code, 2 runs (64 to 216 atoms): 10 to 45 s each on 16 vCPUs (AMD EPYC).", "PBEsol single point on the perfect supercell in our DFT code (216 atoms): 26 s on 16 vCPUs (AMD EPYC).", "RPBE single point on the perfect supercell in our DFT code (216 atoms): 36 s on 16 vCPUs (AMD EPYC).", "r²SCAN stresses of the perfect crystal, for its volume, in our DFT code (8 atoms): 22 s on 8 vCPUs (AMD EPYC)."]}